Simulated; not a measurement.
{"formula": "CdMn7O12", "space_group": "Im-3", "property": "plasma frequency and Fermi velocity", "method": {"name": "r²SCAN+U (U = 1.7 eV on Mn)", "program": "The DFT code and BoltzTraP2 26.3.1", "known_error": "In our tests on 28 metals, its plasma frequencies missed the measured ones by 13% in the median and were mostly too high, most of all in the magnets Fe and FeSn, at 1.7 and 2.6 times the measured."}, "notes": ["BoltzTraP2 interpolated the bands from 76 irreducible k-points. The sums over the Fermi surface are at 300 K, without spin–orbit coupling. The plasma frequency is Drude's, unscreened. All electrons are taken to have one mean free path λ, which isn't calculated. Correlations that make electrons heavier are left out.", "These figures depend on the U, and this method can leave a real Mott insulator metallic.", "These are the figures of the magnetic order that is given, and can change much with that order.", "The remaining notes are on the crystal's structure and ground state.", "r²SCAN+U can choose the wrong magnetic order, or give one to a crystal that really has none."], "caution": "The crystal's structure or ground state is in some doubt; see the notes after the results.", "structure": {"cell": {"a": 7.386}, "sites": [["Cd", "2a", 0, 0, 0], ["Mn", "6b", 0, 0.5, 0.5], ["Mn", "8c", 0.25, 0.25, 0.25], ["O", "24g", 0, 0.1786, 0.3097]], "relaxed_in": "r²SCAN+U (U = 1.7 eV on Mn)", "starting_structure": "a calculated one from the Materials Project"}, "values": {"plasma_frequency_eV": 2.78, "rms_fermi_velocity_1e5_m_per_s": 4.92, "resistivity_times_mean_free_path_1e-16_ohm_m2": 31.6, "spin_polarisation_of_current_percent": 100}, "ground_state": {"method": "r²SCAN+U", "program": "dft", "energy_above_hull_meV_per_atom": 30, "magnetic_order": "ferromagnetic", "kind_of_order_is_decided_in_this_method": false}, "notes_on_the_results": {"notes": ["The mean plasma frequency is 2.78 eV for the majority spin and 0.00 eV for the minority spin, which add in squares. In these sums the two spins have 0.12 and 0.00 states per eV and atom. With one relaxation time, the current's spin polarisation is 100%, in favour of the majority spin.", "The remaining notes are on the crystal's structure and ground state.", "The Mn ions lie on a symmetry axis and, by a rough count from the net moment, may have their d level partly filled, and no run started from a Jahn–Teller distortion that alternates from ion to ion. So r²SCAN+U could have missed a gap that needs such a distortion, or an order of the orbitals or charges.", "The ground state's Fermi level lies about 1.0 eV above a gap of about 0.4 eV, with 3 electrons between them for every 20 atoms.", "The crystal comes out as a metal with its U, which suits insulators: a U favours moments, and an order of charges or orbitals that would open a gap can be missed."]}, "run_times": {"this_property": ["r²SCAN+U single point with band energies, 3 runs (20 atoms, 8×8×8 k-mesh, spin-polarised): from 21 s (bands at 76 k-points) to 98 s (bands at 320 k-points) on 16 vCPUs, summing to 2.5 min.", "BoltzTraP2, band interpolation and Boltzmann transport, 2 runs (20 atoms, 5 bands): 4 s (76 irreducible k-points) and 5 s (35 irreducible k-points) on 4 vCPUs (Intel Xeon).", "Together these used 41 vCPU-minutes."]}}